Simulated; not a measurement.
{"formula": "Ca3UNp2N6", "space_group": "C2/m", "property": "electric field gradients and quadrupole couplings", "method": {"name": "r²SCAN", "program": "dft", "known_error": "In our tests on 74 crystals, none a known magnet or with a U, 83 quadrupole couplings lay typically 10% from the measured ones, but small ones can be far off, and in four salts with nearly degenerate d orbitals Fe's Mössbauer splittings were mostly 1.6 to 3 times too large."}, "notes": ["The gradients are for atoms at rest. Vzz is the tensor's principal value of largest size. A coupling is the size of eQVzz/h, for the isotope's tabulated quadrupole moment Q (Stone, IAEA, INDC(NDS)-0833, 2021). A site's number counts its element's sites in the structure's order.", "Spin–orbit coupling is left out, which can move the gradients at and beside U and Np. In our tests it moved some heavy elements' by next to nothing, and Bi's in Bi₂Se₃ by over half.", "The remaining notes are on the crystal's structure and ground state.", "A partly filled 5f shell has several states in r²SCAN, and a calculation can end in one that is up to 0.1 eV per atom above the lowest, with another gap and another ranking of the magnetic orders. In our tests, r²SCAN's volumes for metals with moments on uranium, plutonium or americium ran from 6% too small to 15% too large. In our tests against measurement, r²SCAN bound U₂N₃ too strongly, by 0.12 to 0.15 eV per atom, though it had UN's formation energy right.", "The ground state's moments on uranium and neptunium are the spins alone, without the orbital moments that spin–orbit coupling brings. The real moments on uranium and neptunium, and their order, may be quite different, and in many such metals they vanish.", "DFT can miss strong correlation in the 5f bands of uranium and neptunium, so the real states at the Fermi level may be quite different.", "r²SCAN can give a metal moments that are too large, or that the real one lacks, and can choose the wrong order."], "caution": "Some of these results are doubtful; see the notes after them.", "structure": {"cell": {"a": 6.092, "b": 10.55, "c": 6.058, "beta": 109.6}, "sites": [["Ca", "2a", 0, 0, 0], ["Ca", "4g", 0, 0.3346, 0], ["U", "2d", 0, 0.5, 0.5], ["Np", "4h", 0, 0.1668, 0.5], ["N", "4i", 0.252, 0, 0.7172], ["N", "8j", 0.2334, 0.3398, 0.72]], "relaxed_in": "r²SCAN", "starting_structure": "a calculated one from the Alexandria database"}, "values": {"sites": {"Ca1": {"Vzz_1e21_V_per_m2": -2.1, "asymmetry": 0.72, "isotope": "43Ca", "quadrupole_coupling_size_MHz": 2.08, "highest_NQR_line_MHz": 0.421}, "Ca2": {"Vzz_1e21_V_per_m2": -1.99, "asymmetry": 0.04, "isotope": "43Ca", "quadrupole_coupling_size_MHz": 1.96, "highest_NQR_line_MHz": 0.42}, "U": {"Vzz_1e21_V_per_m2": null}, "Np": {"Vzz_1e21_V_per_m2": null}, "N1": {"Vzz_1e21_V_per_m2": 0.71, "asymmetry": 0.53, "Vzz_axis": "at 53° to its shortest bond (to U)", "isotope": "14N", "quadrupole_coupling_size_MHz": 0.351, "highest_NQR_line_MHz": 0.31}, "N2": {"Vzz_1e21_V_per_m2": 0.79, "asymmetry": 0.42, "isotope": "14N", "quadrupole_coupling_size_MHz": 0.392, "highest_NQR_line_MHz": 0.335}}}, "ground_state": {"method": "r²SCAN", "program": "dft", "energy_above_hull_meV_per_atom": 11, "magnetic_order": "ferromagnetic"}, "notes_on_the_results": {"notes": ["In 10²¹ V/m², Vzz comes out as +24.5 (asymmetry 0.07) at U and +42.0 (asymmetry 0.03) at Np. That isn't given as a value, since the f shell may be partly filled, and this calculation can't be relied on for which of its orbitals are filled.", "By Löwdin's projections, N1's p orbital along the axis of Vzz holds 1.36 electrons, and the two across it 1.37 each on average; N2's p orbital along the axis of Vzz holds 1.36 electrons, and the two across it 1.38 each on average. These counts move charge from anions to cations, so they compare only between sites with like neighbours, and to about 0.03 electron. In our tests an imbalance of under 0.2 electron followed the gradient poorly.", "At Ca1 and Ca2, a coarser mesh of k-points may change the gradient by up to a quarter, or by 0.04 × 10²¹ V/m² where it is small.", "The gradients are those of the magnetic state, whose order, uneven filling of the orbitals or slight distortion can give a site a gradient or an asymmetry that the structure's symmetry forbids. Where it makes a site's atoms differ, the largest is given. Vzz runs from −1.99 to −1.40 at Ca2 and from +33.4 to +42.0 at Np. An NQR line leaves out the hyperfine field of that order, which would split it.", "The remaining notes are on the crystal's structure and ground state.", "A distortion to a lower symmetry shifts atoms by up to 0.03 Å, which is averaged out in the structure that is given.", "Spin–orbit coupling takes the ground state's density of states at the Fermi level from 0.21 to 0.34 per eV per atom."]}, "run_times": {"this_property": ["r²SCAN single point with electric field gradients, 2 runs (24 atoms, spin-polarised): 11 min (256 k-points) and 31 min (540 k-points) on 16 vCPUs (Intel Xeon).", "r²SCAN single point (24 atoms, 256 k-points, spin-polarised): 16 min on 16 vCPUs (Intel Xeon).", "Together these used 16 vCPU-hours."]}}